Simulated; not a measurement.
{"formula": "C17H18O5", "space_group": "C2", "property": "relaxed structure and formation energy", "method": {"name": "r²SCAN+rVV10", "program": "dft", "known_error": "On molecular and organic crystals with hydrogen in our tests, none with a Hubbard U, it put 14 formation energies 0.1 eV per atom below their measured enthalpies, and made volumes 5% too small, on average. Its competing phases and elements may have used any of our builds. Put on one zero, their energies agreed within 0.13 meV per atom in nine of ten, but about one magnetic run in fifty ended in another state."}, "notes": ["The hull is built from a list of measured and predicted phases of these elements, in the same method. Most of those were relaxed by a learned potential and then loosely by DFT, which in a few left the potential's cell as it was.", "The formation energy leaves out zero-point energy, which matters with so much hydrogen.", "The cohesive energy is relative to free atoms, and not to free molecules.", "An organic compound can lie far above the hull and still keep, since its bonds change only over high barriers.", "The groups are judged by their atoms' distances, and leave out bonds to metals.", "A label such as C1 counts that element's sites, in the structure's order.", "The formation energy is relative to graphite, H₂ molecules and O₂ molecules.", "Our list of phases has no other structure of this formula, so none was compared.", "In a crystal of molecules, the gap in r²SCAN+rVV10 was typically 35 to 45% narrower than by G₀W₀ in our tests."], "structure": {"cell": {"a": 22.765, "b": 5.249, "c": 11.945, "beta": 90.88}, "sites": [["C", "4c", 0.0033, -0.0111, 0.2214], ["C", "4c", 0.0304, 0.8234, 0.8609], ["C", "4c", 0.0358, 0.1903, 0.7268], ["C", "4c", 0.0563, 0.1109, 0.1671], ["C", "4c", 0.0675, 0.8841, 0.3778], ["C", "4c", 0.0772, 0.7296, 0.4713], ["C", "4c", 0.0987, 0.2413, 0.2483], ["C", "4c", 0.1042, 0.094, 0.3564], ["C", "4c", 0.1226, 0.7884, 0.5446], ["C", "4c", 0.1513, 0.0172, 0.1155], ["C", "4c", 0.1491, 0.1485, 0.432], ["C", "4c", 0.1594, 1, 0.5277], ["C", "4c", 0.1661, 0.1075, -0.001], ["C", "4c", 0.1718, 0.6845, 0.719], ["C", "4c", 0.1922, 0.8123, 0.1586], ["C", "4c", 0.2044, 0.0475, 0.6093], ["C", "4c", 0.2109, 0.8952, 0.7003], ["H", "4c", 0.0019, 0.6752, 0.8937], ["H", "4c", 0.0116, 0.3135, 0.6686], ["H", "4c", 0.0469, 0.9371, 0.931], ["H", "4c", 0.0406, 0.2473, 0.1032], ["H", "4c", 0.0555, 0.3106, 0.7915], ["H", "4c", 0.0496, 0.5659, 0.4865], ["H", "4c", 0.0714, 0.0989, 0.6821], ["H", "4c", 0.0678, 0.7352, 0.8204], ["H", "4c", 0.0879, 0.4414, 0.2623], ["H", "4c", 0.1346, 0.25, 0.9694], ["H", "4c", 0.1662, -0.0535, 0.9412], ["H", "4c", 0.1782, 0.3075, 0.4152], ["H", "4c", 0.1797, 0.7569, 0.2431], ["H", "4c", 0.189, 0.6448, 0.105], ["H", "4c", 0.2096, 0.1946, 0.0001], ["H", "4c", 0.2373, 0.8826, 0.16], ["H", "4c", 0.2335, 0.2096, 0.5978], ["H", "4c", 0.2446, 0.925, 0.7635], ["O", "4c", 0.0229, 0.8134, 0.3095], ["O", "4c", 0.0923, 0.9207, 0.1192], ["O", "4c", 0.1296, 0.6357, 0.6358], ["O", "4c", 0.1522, 0.236, 0.1883], ["O", "4c", 0.1712, 0.5453, 0.7999]], "relaxed_in": "r²SCAN+rVV10", "before_relaxation": {"source": "a measured one from the Crystallography Open Database", "space_group": "C2", "cell": {"a": 23.18, "b": 5.353, "c": 12.036, "beta": 90.93}, "sites": [["C", "4c", 0.0075, 0, 0.2259], ["C", "4c", 0.0284, 0.834, 0.8534], ["C", "4c", 0.0312, 0.184, 0.7162], ["C", "4c", 0.0581, 0.121, 0.1741], ["C", "4c", 0.0713, 0.882, 0.3809], ["C", "4c", 0.0796, 0.742, 0.4725], ["C", "4c", 0.1011, 0.236, 0.2535], ["C", "4c", 0.1052, 0.094, 0.3613], ["C", "4c", 0.1248, 0.793, 0.5463], ["C", "4c", 0.1502, 0.02, 0.1126], ["C", "4c", 0.1503, 0.144, 0.4338], ["C", "4c", 0.1604, 0.995, 0.5295], ["C", "4c", 0.1629, 0.14, 0.002], ["C", "4c", 0.174, 0.686, 0.7202], ["C", "4c", 0.1894, 0.823, 0.1519], ["C", "4c", 0.2058, 0.042, 0.6103], ["C", "4c", 0.2124, 0.899, 0.7006], ["H", "4c", 0.0037, 0.7029, 0.8839], ["H", "4c", 0.0078, 0.2907, 0.6668], ["H", "4c", 0.0444, 0.9355, 0.9142], ["H", "4c", 0.0448, 0.2494, 0.1189], ["H", "4c", 0.0512, 0.2883, 0.7717], ["H", "4c", 0.0543, 0.6073, 0.4869], ["H", "4c", 0.0596, 0.0933, 0.6725], ["H", "4c", 0.06, 0.7565, 0.8125], ["H", "4c", 0.0901, 0.4127, 0.2687], ["H", "4c", 0.134, 0.2695, 0.9857], ["H", "4c", 0.1616, 0.0132, 0.9435], ["H", "4c", 0.175, 0.2812, 0.4194], ["H", "4c", 0.1766, 0.761, 0.2241], ["H", "4c", 0.1891, 0.6848, 0.0983], ["H", "4c", 0.2014, 0.2164, 0.0051], ["H", "4c", 0.2286, 0.8897, 0.1596], ["H", "4c", 0.2314, 0.1783, 0.5993], ["H", "4c", 0.2424, 0.9348, 0.7527], ["O", "4c", 0.0269, 0.8108, 0.3112], ["O", "4c", 0.0917, 0.9373, 0.1203], ["O", "4c", 0.1308, 0.6422, 0.6387], ["O", "4c", 0.1524, 0.2306, 0.1913], ["O", "4c", 0.173, 0.5526, 0.8008]]}}, "values": {"formation_energy_eV_per_atom": -0.272, "energy_above_hull_meV_per_atom": 192, "cohesive_energy_eV_per_atom": 4.96, "band_gap_eV": 2.95, "gap_is_direct": false, "least_direct_gap_eV": 2.97, "density_g_per_cm3": 1.41, "volume_Å3_per_atom": 8.92, "magnetic_order": "none", "covalent_groups_of_non_metals_per_formula_unit": {"C17H18O5": 1}, "dimensions_of_bonding": 0, "is_polar": true, "nearest_neighbours_Å": {"C–H": 1.08, "C–O": 1.21, "C–C": 1.36}, "neighbours": {"C1": "1 O at 1.46 Å and 3 C (1 at 1.51 and 2 at 1.52 Å)", "C2, C3, C13 and C15": "3 H at 1.09 Å and 1 C at 1.51 to 1.52 Å", "C4 and C7": "1 H at 1.09 to 1.10 Å, 1 O at 1.42 Å and 2 C at 1.51 to 1.52 Å", "C5 and C9": "1 O at 1.34 to 1.36 Å and 2 C at 1.38 to 1.41 Å", "C6, C11, C16 and C17": "1 H at 1.08 to 1.09 Å and 2 C at 1.36 to 1.44 Å (C–C–C 119 to 122°)", "C8 and C12": "3 C at 1.38 to 1.51 Å", "C10": "2 O at 1.44 Å and 2 C at 1.51 Å", "C14": "2 O at 1.21 and 1.39 Å and 1 C at 1.44 Å", "H1, H2, H3, H4, H5, H6, H7, H8, H9, H10, H11, H12, H13, H14, H15, H16, H17 and H18": "1 C at 1.08 to 1.10 Å", "O1, O2, O3 and O4": "2 C at 1.34 to 1.46 Å (108 to 122° apart)", "O5": "1 C at 1.21 Å"}, "lowest_mixture_of_other_formulas": [{"formula": "H2O", "space_group": "R-3", "share_of_atoms": 0.375, "formation_energy_eV_per_atom": -1.067, "structure_is_from": "the Materials Project"}, {"formula": "C", "share_of_atoms": 0.375}, {"formula": "CH4", "space_group": "I-43m", "share_of_atoms": 0.25, "formation_energy_eV_per_atom": -0.258, "structure_is_from": "the Materials Project"}], "energy_above_that_mixture_meV_per_atom": 192}, "measured": ["Measured at 93 K: a = 23.180 Å, b = 5.353 Å, c = 12.036 Å and β = 90.93° (Journal of Organic Chemistry, 2012; COD 4026868). The relaxed volume is 4.4% smaller. In the measured cell, the relaxed fractional coordinates put every atom but H within 0.18 Å of its measured place, and every H within 0.36 Å. A measured place of H is often rough, above all where it was found with X-rays, which hardly see H and put it too near the atom that it is bonded to. One C atom's 2 nearest C in the measured crystal lie at a mean of 1.37 Å, and in the relaxed one the same atoms lie at a mean of 1.40 Å. Either the calculation or the measurement may be at fault, since published coordinates are often much less sure than the cell."], "notes_on_the_results": {"notes": ["DFT reaches this structure both by itself and after a learned potential has taken the relaxation's first steps. No distortion of lower symmetry was looked for, except any that an order of spins or orbitals brings, so the crystal may be unstable against one.", "The strongest bonds, judged by their lengths, form separate C₁₇H₁₈O₅ groups, and the shortest contact between those is H–H at 2.27 Å. Between atoms other than H it is C–O at 3.18 Å.", "No moments survive from a start with parallel spins.", "The band gap is indirect, from the zone-boundary point k = (1, 0, 0) to a point near k = (0, 0.43, 0.5). The least direct gap lies at a point near k = (0, 0.43, 0.08). Here k is in the reciprocal axes of the conventional cell."]}, "run_times": {"relaxation_and_ground_state": ["The learned potential PET-MAD, first guess at the structure, which DFT may not use (80 atoms): 37 s on 4 vCPUs (Intel Xeon).", "r²SCAN+rVV10 single point, 2 runs (80 atoms, 25 k-points, spin-polarised): 44 to 54 s each on 16 vCPUs (Intel Xeon).", "r²SCAN+rVV10 relaxation, 3 runs (80 atoms): from 55 s (25 k-points, 11 steps) to 2.0 min (80 k-points, 2 steps) on 16 vCPUs (Intel Xeon), summing to 4.3 min.", "r²SCAN+rVV10 single point with band energies, 2 runs (80 atoms, 25 k-points): 45 s (bands at 29 k-points) and 45 s (bands at 25 k-points) on 16 vCPUs (Intel Xeon).", "Together these used 2.0 vCPU-hours."]}}